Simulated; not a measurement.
{"formula": "La5SnSb4", "space_group": "I4/m", "property": "Mössbauer parameters", "of": {"nucleus": "121Sb"}, "method": {"name": "r²SCAN+rVV10", "program": "dft", "known_error": "In our tests its isomer shifts missed 16 measured ones by 0.5 mm/s on average, and its quadrupole couplings missed 83 measured ones of various elements, three of them Sb's, by 10% in the median."}, "notes": ["The parameters are for atoms at rest. Velocities are for the γ ray of 37.13 keV. The coupling is eQVzz, for the ground level's tabulated quadrupole moment Q of −543 mb (Stone, IAEA, INDC(NDS)-0833, 2021).", "The isomer shift is against InSb, from the density at the nucleus by a straight line that is fitted to the measured shifts of 16 sites. In our tests that line put InSb itself at +0.47 mm/s, and not at zero. How well it ranks similar crystals hasn't been tested.", "Spin–orbit coupling is left out, which can move the gradients at and beside Sn and Sb. In our tests it moved some heavy elements' by next to nothing, and Bi's in Bi₂Se₃ by over half."], "structure": {"cell": {"a": 10.341, "c": 6.518}, "sites": [["La", "2a", 0, 0, 0], ["La", "8h", 0.1975, 0.3985, 0], ["Sn", "2b", 0, 0, 0.5], ["Sb", "8h", 0.0997, 0.7, 0]], "relaxed_in": "r²SCAN+rVV10", "starting_structure": "a calculated one from the Alexandria database"}, "values": {"sites": {"Sb": {"isomer_shift_mm_per_s": 0.93, "quadrupole_coupling_mm_per_s": -0.33, "Vzz_1e21_V_per_m2": 0.75, "asymmetry": 0.02, "Vzz_axis": "at right angles to c"}}}, "ground_state": {"method": "r²SCAN+rVV10", "program": "dft", "energy_above_hull_meV_per_atom": 62, "magnetic_order": "none"}, "notes_on_the_results": {"notes": ["By Löwdin's projections, Sb's valence shell holds 1.55 s and 3.88 p electrons, of which the p orbital along the axis of Vzz holds 1.29 electrons, and the two across it 1.30 each on average. These counts move charge from anions to cations, so they compare only between sites with like neighbours, and to about 0.03 electron. In our tests an imbalance of under 0.2 electron followed the gradient poorly. In a few test crystals an s electron was worth about −19 mm/s of shift, and a p electron +1."]}, "run_times": {"this_property": ["r²SCAN+rVV10 single point with electric field gradients, 2 runs (10 atoms): 21 s (648 k-points) and 32 s (1,215 k-points) on 16 vCPUs (AMD EPYC).", "r²SCAN+rVV10 single point (10 atoms, 256 k-points): 22 s on 16 vCPUs (AMD EPYC).", "Together these used 20 vCPU-minutes."]}}